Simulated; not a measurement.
{"formula": "PbMoBr6", "space_group": "C2/m", "property": "relaxed structure and formation energy", "method": {"name": "r²SCAN+U+rVV10 (U = 2.7 eV on Mo)", "program": "dft", "known_error": "On oxides and halides with a U in our tests, it missed measured formation enthalpies by 0.03 eV per atom and volumes by 2% on average. Its competing phases and elements may have used any of our builds. Put on one zero, their energies agreed within 0.13 meV per atom in nine of ten, but about one magnetic run in fifty ended in another state."}, "notes": ["A learned potential took the relaxation's first steps, and DFT finished it. No distortion of lower symmetry was looked for, except any that an order of spins or orbitals brings, so the crystal may be unstable against one.", "The values with spin–orbit coupling rest on a further run, with no atom moved and the spins started along c. All the others leave it out. In our tests on four compounds of Pb, formation energies lay 0.12 eV per atom below measured enthalpies on average without the coupling, and 0.03 below with it.", "The hull is built from a list of measured and predicted phases of these elements, in the same method. Most of those were relaxed by a learned potential and then loosely by DFT, which in a few left the potential's cell as it was.", "The energies of the metals with a U, and of O₂, F₂ and Cl₂, each have a shift that is fitted to measured formation enthalpies.", "A label such as Br1 counts that element's sites, in the structure's order.", "The formation energy is relative to fcc Pb, Mo's fitted energy and solid Br₂.", "Our list of phases has no other structure of this formula, so none was compared.", "Its gap is called direct or indirect in the zone of the magnetic cell, which is twice as large as the crystal's primitive cell and folds its bands.", "r²SCAN+U+rVV10 can choose the wrong magnetic order, or give one to a crystal that really has none."], "caution": "Some of these results are doubtful; see the notes after them.", "values": {"formation_energy_eV_per_atom": -0.751, "energy_above_hull_meV_per_atom": 92, "band_gap_eV": 0.08, "gap_is_direct": false, "least_direct_gap_eV": 0.17, "density_g_per_cm3": 4.91, "volume_Å3_per_atom": 33.09, "magnetic_order": "antiferromagnetic", "kind_of_order_is_decided_in_this_method": true, "net_moment_μB_per_formula_unit": 0.0, "formation_energy_with_spin_orbit_eV_per_atom": -0.72, "band_gap_with_spin_orbit_eV": 0.08, "dimensions_of_bonding": 1, "is_polar": false, "nearest_neighbours_Å": {"Mo–Br": 2.61, "Pb–Br": 2.91}, "neighbours": {"Pb": "6 Br (4 at 2.91 and 2 at 2.92 Å) [PbBr₆ octahedron, angles 77 to 103°]", "Mo": "6 Br at 2.61 Å [MoBr₆ octahedron]", "Br1": "1 Mo at 2.61 Å and 1 Pb at 2.92 Å (Mo–Br–Pb 81°)", "Br2": "1 Mo at 2.61 Å and 1 Pb at 2.91 Å (Mo–Br–Pb 81°)"}, "shortest_distances_of_other_pairs_Å": {"Pb–Mo": 3.6}, "lowest_mixture_of_other_formulas": [{"formula": "MoBr3", "space_group": "R-3", "share_of_atoms": 0.5, "formation_energy_eV_per_atom": -0.895, "structure_is_by_analogy": true}, {"formula": "PbBr2", "space_group": "Pnma", "share_of_atoms": 0.375, "formation_energy_eV_per_atom": -1.055, "structure_is_from": "the Materials Project"}, {"formula": "Br2", "share_of_atoms": 0.125}], "energy_above_that_mixture_meV_per_atom": 92}, "structure": {"cell": {"a": 6.488, "b": 11.518, "c": 7.198, "beta": 100.13}, "sites": [["Pb", "2a", 0, 0, 0], ["Mo", "2c", 0, 0, 0.5], ["Br", "4i", 0.3269, 0, 0.7688], ["Br", "8j", -0.1629, 0.1568, 0.693]], "relaxed_in": "r²SCAN+U+rVV10 (U = 2.7 eV on Mo)", "before_relaxation": {"source": "a calculated one from the Alexandria database", "space_group": "C2/m", "cell": {"a": 8.731, "b": 11.023, "c": 7.463, "beta": 111.67}, "sites": [["Pb", "2a", 0, 0, 0], ["Mo", "2c", 0, 0, 0.5], ["Br", "4i", 0.2553, 0, 0.4085], ["Br", "8j", 0.1271, 0.1632, 0.7581]]}}, "notes_on_the_results": {"notes": ["The crystal's relaxation moved far from the starting structure.", "Through its 6 Br, Pb shares faces with 2 Mo. Through its 6 Br, Mo shares faces with 2 Pb.", "The strongest bonds, judged by their lengths, form chains, and the shortest contact between those is Br–Br at 3.54 Å.", "Occupations of the d shells' natural orbitals, out of 1 for each spin, with U = 2.7 eV on Mo: Mo, majority 0.99 × 2, 0.89, 0.41 × 2 and minority 0.32 × 2, 0.11, 0.09 × 2.", "The electrons with a U may settle in several states, and this is the lowest that a search found in this cell.", "Spin–orbit coupling changes the gap by at most a third, and on average narrows the direct gaps by under a third of the least one, so the bands are taken not to be inverted by it.", "The gap in r²SCAN+U+rVV10 may be too narrow, but a U on Mo or W can also open a gap in a crystal that is really a metal."]}, "run_times": {"relaxation_and_ground_state": ["The learned potential PET-MAD, first guess at the structure, which DFT may not use (8 atoms): 14 s on 4 vCPUs (Intel Xeon).", "r²SCAN+U+rVV10 single point, 9 runs (8 atoms): from 13 s (36 k-points, spin-polarised) to 64 s (80 k-points, light settings) on 4 vCPUs (Intel Xeon), summing to 3.9 min.", "r²SCAN+U+rVV10 single point, 31 runs (spin-polarised): from 5 s (8 atoms, 80 k-points, light settings) to 21 s (16 atoms, 54 k-points, light settings) on 16 vCPUs, summing to 5.5 min.", "r²SCAN+U+rVV10 search for the lowest filling of the orbitals, 3 runs (spin-polarised, light settings): from 29 s to 3.1 min (both of those: 8 atoms, 12 k-points) on 4 vCPUs (Intel Xeon), summing to 4.3 min.", "r²SCAN+U+rVV10 relaxation, 9 runs (spin-polarised): from 11 s (8 atoms, 144 k-points, 2 steps) to 2.9 min (16 atoms, 192 k-points, 7 steps) on 16 vCPUs, summing to 13 min.", "r²SCAN+U+rVV10 single point with band energies, 3 runs (16 atoms, spin-polarised): from 19 s (60 k-points, bands at 12 k-points) to 1.7 min (192 k-points, bands at 244 k-points) on 16 vCPUs (Intel Xeon), summing to 2.9 min.", "r²SCAN+U+rVV10+SOC single point with band energies, 2 runs (16 atoms, 60 k-points): 42 s (bands at 12 k-points) and 97 s (with a search for the band edges over many further k-points) on 16 vCPUs.", "Together these used 6.9 vCPU-hours."]}}